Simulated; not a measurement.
{"formula": "CoSeO4·H2O", "space_group": "C2/c", "property": "refractive index and optical absorption", "method": {"name": "r²SCAN+U by independent particles, moved to HSE06's gap, without excitons, local fields, phonons or spin–orbit coupling", "program": "dft", "known_error": "We have no test on magnets, and in our tests on 54 other crystals with direct gaps over 1.2 eV, it missed the refractive index measured below the gap by 3% on average."}, "notes": ["In a magnet one shift for all transitions is crude, and those within an ion's own shell, which colour many such crystals, are missing.", "The onsets share the error of HSE06's gap. In our tests on 44 magnetic insulators of 3d metals, HSE06 missed the measured gap, mostly an edge of absorption, by 0.7 eV on average, and was usually too wide.", "The remaining notes are on the crystal's structure and ground state.", "In our tests on oxides, the gap in r²SCAN with a U missed measured ones by 0.5 eV on average, and was about as often too wide as too narrow.", "r²SCAN+U can choose the wrong magnetic order, or give one to a crystal that really has none."], "structure": {"cell": {"a": 7.064, "b": 8.055, "c": 7.563, "beta": 116.59}, "sites": [["Co", "4c", 0.25, 0.25, 0], ["H", "8f", 0.0792, 0.0473, 0.7013], ["Se", "4e", 0, 0.4133, 0.25], ["O", "4e", 0, 0.8801, 0.25], ["O", "8f", 0.0108, 0.2977, 0.0765], ["O", "8f", 0.2154, 0.4691, 0.8482]], "relaxed_in": "r²SCAN+U (U = 2.3 eV on Co)", "starting_structure": "a calculated one from the Materials Project"}, "values": {"refractive_index_at_long_wavelengths": 1.75, "electronic_permittivity": 3.08, "refractive_index_at_589_nm": 1.78, "refractive_index_at_589_nm_by_polarisation": {"at 50° from c": 1.74, "along b": 1.78, "at 23° from a": 1.82}, "birefringence_at_long_wavelengths": 0.072, "birefringence_at_589_nm": 0.076, "abbe_number": 42, "onset_of_direct_absorption_at_1_per_μm_eV": 4.93, "onset_above_band_gap_eV": 0.48, "onset_of_direct_absorption_at_10_per_μm_eV": 5.58, "direct_absorption_at_589_nm_per_μm": 0, "efficiency_of_an_ideal_solar_cell_0.5_μm_thick_by_direct_absorption_percent": 0.0}, "ground_state": {"method": "r²SCAN+U", "program": "dft", "energy_above_hull_meV_per_atom": 0, "magnetic_order": "antiferromagnetic"}, "notes_on_the_results": {"notes": ["Every transition is moved up by 0.96 eV, which makes the least direct gap 4.44 eV, as in HSE06. That is also its band gap.", "The transition across r²SCAN+U's least direct gap is forbidden or nearly so: its Kane energy 2|p|²/m is under 0.01 eV. The first transition at that point whose mean Kane energy is 1 eV or more lies 1.67 eV higher.", "Direct absorption that is under 1 per μm, but can still matter in a thick piece, begins at the least direct gap of 4.44 eV.", "Some polarisation reaches 1 per μm at 4.85 eV, and at 5.15 eV all of them do, a spread of 0.30 eV. The first polarisation lies at 12° from a and the last nearly perpendicular to the ab plane, 85° apart.", "Up to 11 eV, the mean ε₂, smoothed, has peaks of 2.3 at 7.5 eV and 3.1 at 10.1 eV."]}, "run_times": {"this_property": ["HSE06 single point with band energies (36 atoms, 20 k-points, bands at 6 k-points, spin-polarised): 2.1 min on 16 vCPUs (AMD EPYC).", "r²SCAN+U single point with independent-particle optics, 2 runs (36 atoms, 120 k-points, spin-polarised): 2.5 min (1 k-point for the optics, 72 empty bands) and 40 min (111 empty bands) on 16 vCPUs (AMD EPYC).", "Together these used 12 vCPU-hours."]}}